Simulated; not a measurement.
{"step": "Rh(EtCp)(cod)* → Rh(cyclo[CCH2CH2CHCHCH2CH2CH])(EtCp)* + H*", "covered_by": "O*, 14 in the cell, or 7.9 a nm²", "abbreviations": {"EtCp": "ethylcyclopentadienyl, C7H9", "cod": "1,5-cyclooctadiene, C8H12"}, "face": "Rh(211)", "about": "Part of a network of reactions for the thermal atomic layer deposition of Rh on itself. The slab was cut from the crystal at rev-vdW-DF2's lattice (a = 3.811 Å), and is 8.4 Å thick, with its lowest 50% of atoms held. It has (111) terraces three atoms wide, between (100) steps. In rev-vdW-DF2's tests of this slab with Cl, CO and an adatom, a finer k-mesh than the energies' moved an energy of adsorption by up to 0.02 eV (1.3%), a wider cell (where the site was the same) by 0.006 eV (0.4%), and more held layers by 0.03 eV (1.7%), where the percentages are of those energies' mean size. The clean slab has no moment in rev-vdW-DF2, but r²SCAN+rVV10 has a magnetic state that is 2 meV an atom lower, which isn't used.", "method": "Plane-wave PAW DFT in our DFT code. rev-vdW-DF2 made the structures and vibrations, from starts that learned potentials proposed, and r²SCAN+rVV10, optB88-vdW and RPBE are single points on those structures. optB88-vdW is close kin to rev-vdW-DF2, so their agreement shows little. RPBE has no dispersion, so it binds large fragments too weakly, to the slab and to each other. A star marks what is adsorbed. Energies are electronic, with no zero-point energy unless they say so. PET-MAD ran with D3 dispersion. The slab is Rh120, with its lowest 60 atoms held, in a cell of 1.78 nm² by 27.5 Å, with a dipole correction. Its k-mesh is 2×2 shifted for structures and 2×2 shifted for energies, which are extrapolated from a Gaussian smearing of 0.2 eV. Each energy had a search for lower electronic states. rev-vdW-DF2's also tested for a magnet, and the other methods have spin only where it found one. In a bond or a structure the slab's atoms are marked (s) and the layer's (l), and z is from the slab's highest atom under the layer alone. Atoms count as bonded within 1.22 times the sum of their covalent radii plus 0.1 Å, and hollows of different stacking aren't told apart. Wavenumbers are with the slab held still, so by the reduced mass the stretch of a bond to one of its atoms is too low, by up to about half where that atom is much the lighter. The layer is held still too, so the stretch of a heavy atom's bond to one of its light atoms can be several times too low. The layer's copies are spectators, and whatever the equation names is added to them. Every structure has that same count, which stay whole on the slab but are arranged anew, and its energy is taken against the layer alone, as its own search arranged it, which needn't be the lowest way. What is added can squeeze the spectators into the rest of a small cell, which can cost more than on a wide face at this coverage. Only a metal atom that is added, bare or in a complex, may bond to spectators, and not if one of its ligands is their like. Any other bond to one counts as another species, and so as another step. Whether such a layer would form, or last at a process's temperature, isn't tested here. Each reactant and product is at its lowest found, in a cell of its own with the whole layer. But Rh(EtCp)(cod)* was sought by landing the free molecule, so a lower form may lie behind a barrier. A path may pass through such a form, and the values still count from the given one.", "the_layer_alone_in_rev-vdW-DF2": {"copies_by_their_bonds": {"O to 3 Rh": 13, "O to 2 Rh": 1}}, "search": "The learned potential PET-MAD began 18 scans and 40 guesses with the bonds half made, tried tops in 64 further arrangements of the spectators, and refined the lowest. DFT tried 3 of its lowest paths, and a lower one may exist. Moves between sites, of the spectators too, are taken to be faster than the step.", "known_errors": ["Against 15 barriers of small molecules on Ru, Rh, Ir and NiAl, derived from measurements (three are those of functionals that match molecular beams, one of them RPBE), the mean absolute error was 0.41 eV (46% of the mean size) in rev-vdW-DF2, 0.50 (55%) in r²SCAN+rVV10, 0.35 (39%) in optB88-vdW and 0.16 (18%) in RPBE. On average rev-vdW-DF2 put the 7 from the gas 0.56 eV (77%) too low, the 5 splittings on the surface 0.29 eV (31%) too low and the 3 recombinations 0.28 eV (22%) too high. In rev-vdW-DF2, 29 differences between them of over 0.2 eV (0.87 on average) were 58% off, and 86% had the right sign. So rev-vdW-DF2 missed our pass mark (0.2 eV and 25%, with differences under 50% off and 85% right in sign). RPBE met it. Trends between faces are barely tested. No measured case had a halogen, a precursor or a large ligand, or was on Mo or a silicide.", "In all 26 whole reactions that were checked against tabulated enthalpies (of metal halides, carbonyls and RuO₄), all four methods put the way from the gaseous precursor to the film too far uphill, by a mean 1.6 to 1.9 eV a molecule (47% to 57% of the mean size). Their spread doesn't show this error, and how it's shared among the steps is unknown.", "That check is of clean faces. Among spectators only two values were checked, water's binding among O on Ru and CO's barrier to burning among O on Rh (with 0.44 of a layer, against the measured 0.5), and the mean absolute error was 0.18 eV (20% of the mean size) in rev-vdW-DF2, 0.33 (37%) in r²SCAN+rVV10, 0.18 (21%) in optB88-vdW and 0.27 (30%) in RPBE. These are too few for a pass.", "A lower arrangement may exist. A fragment that is no step's reactant has seldom had such a start.", "Of 161 random states and tops on covered faces, a search twice as long from another seed found one lower by over 0.1 eV for 29 (18%), by 1.12 eV at most, and only a higher one for 25. It found one for 1 of the 2 that had none.", "In 14 random cases with no spin in the narrower cells, VASP's r²SCAN+rVV10 gave the saddles' heights over their two ends within 0.008 eV of this program's on average (1.0% of their mean size), and 0.04 eV at worst."], "outcome": "The top is a saddle that was converged on DFT's forces, with a negative curvature along its mode. DFT relaxations from its two sides gave the structures before and after it. Those could stop at 0.05 eV/Å, so either may be a shelf and no true minimum.", "top_above_the_reactants_eV": {"covered": {"rev-vdW-DF2": 0.9, "r²SCAN+rVV10": 0.57, "optB88-vdW": 1.06, "RPBE": 2.2, "range": "1.63 eV, 138% of their mean size (0.49 eV without RPBE)"}, "clean": {"rev-vdW-DF2": 0.47, "r²SCAN+rVV10": 0.46, "optB88-vdW": 0.55, "RPBE": 0.61}}, "top_above_the_free_molecule_eV": {"covered": {"rev-vdW-DF2": -0.65, "r²SCAN+rVV10": -1.31, "optB88-vdW": -0.77, "RPBE": 2.4, "range": "3.71 eV, 289% of their mean size (0.66 eV without RPBE)", "signs": "differ, but only by RPBE's"}, "clean": {"rev-vdW-DF2": -2.77, "r²SCAN+rVV10": -3.43, "optB88-vdW": -2.61, "RPBE": 0.92}}, "rise_of_the_top_from_the_clean_face_eV": {"rev-vdW-DF2": 2.12, "r²SCAN+rVV10": 2.12, "optB88-vdW": 1.84, "RPBE": 1.48, "range": "0.64 eV, 34% of their mean size (0.28 eV without RPBE)", "signs": "agree"}, "entrance": "PET-MAD pressed the molecule through the layer onto the slab and lifted it off in several ways, and DFT relaxed only the highest point of the lowest one or two, with the height of its centre held and springs that keep its bonds from stretching far, which can raise it. A point whose layer then moved by over 0.8 Å is passed over, so the easiest way in may be lower. It lay 3.3 Å from the slab, and at -0.59 eV against the free molecule in rev-vdW-DF2. So no clear barrier over the gas was seen, but the potential may hide one further in.", "rates": {"about": "By transition-state theory, at kT/h over the highest in free energy of the top and the two sides, with no tunnelling, diffusion or count of equivalent paths. Where two fragments meet, a constant is per site, and is to be multiplied by both coverages. The adsorbate's atoms vibrate harmonically on a rigid slab, with imaginary modes and those under 50 cm⁻¹ raised to that, which understates the entropy of what is loosely bound. They leave out the layer's own vibrations and the entropy of its arrangements. The products apart have no energy here, so no rise to them is counted.", "°C": [200, 300, 400], "forward": {"rev-vdW-DF2_zero_point_change_to_the_top_eV": -0.25, "rev-vdW-DF2_prefactor_over_the_top_at_300_°C_per_s": "6.5e+11", "log10_rate_constant_per_s": {"rev-vdW-DF2": [4.8, 6.0, 7.0], "r²SCAN+rVV10": [8.3, 9.0, 9.5], "optB88-vdW": [3.1, 4.7, 5.8], "RPBE": [-9.0, -5.3, -2.7], "range": [17.3, 14.3, 12.2], "range_without_RPBE": [5.2, 4.3, 3.7]}}, "from_the_gas": {"about": "Of an ideal gas that is trapped at every collision, and then either leaves or takes this step, on 15 sites a nm². It assumes a free way to where the path begins, which may be a ready hole in the layer, so the real chance may be orders of magnitude lower.", "collisions_per_site_and_s_at_10_Pa": [4600.0, 4200.0, 3900.0], "log10_chance_per_collision_if_the_way_in_is_free": {"rev-vdW-DF2": [0.0, -0.1, -0.3], "r²SCAN+rVV10": [0.0, 0.0, 0.0], "optB88-vdW": [0.0, 0.0, -0.1], "RPBE": [-30.2, -25.9, -22.9], "range": [30.2, 25.9, 22.9], "range_without_RPBE": [0.0, 0.1, 0.3]}}}, "in_rev-vdW-DF2": {"apart": {"Rh(EtCp)(cod)*": "C to 1 Rh"}, "along_the_path": {"before": {"eV_against_the_top_on_the_structures_mesh": -0.63, "parting_C18–H19_Å": 1.09, "bonded": "Rh to 3 Rh; C to 1 Rh (×4)"}, "top": {"eV_against_the_top_on_the_structures_mesh": 0.0, "parting_C18–H19_Å": 1.57, "bonded": "Rh to 3 Rh; C to 1 Rh (×3); H to 2 Rh"}, "after": {"eV_against_the_top_on_the_structures_mesh": -0.02, "parting_C18–H19_Å": 1.86, "bonded": "Rh to 3 Rh; C to 1 Rh (×3); H to 2 Rh"}}, "at_the_top": {"bonds_to_the_slab_Å": {"Rh1–Rh(s)": [2.8, 2.82, 2.92], "C10–Rh(s)": [2.15], "C12–Rh(s)": [2.2], "C18–Rh(s)": [2.14], "H19–Rh(s)": [1.79, 1.82]}, "own_bonds_Å": {"C2–C6": 1.54, "C6–C9": 1.5, "C9–C10": 1.44, "C10–C12": 1.49, "Rh1–C14": 2.18, "C12–C14": 1.46, "Rh1–C16": 2.19, "C9–C16": 1.44, "C14–C16": 1.44, "Rh1–C18": 2.11, "Rh1–C20": 2.15, "C18–C20": 1.43, "C20–C22": 1.51, "C22–C25": 1.54, "Rh1–C28": 2.19, "C25–C28": 1.52, "Rh1–C30": 2.18, "C28–C30": 1.41, "C30–C32": 1.5, "C18–C35": 1.51, "C32–C35": 1.54}, "bader_charge_e": 0.42, "bader_charges_e": {"Rh1": 0.43, "C2": 0.03, "C6": 0.06, "C9": -0.05, "C10": -0.1, "C12": -0.09, "C14": -0.1, "C16": -0.08, "C18": -0.24, "C20": -0.07, "C22": 0.05, "C25": 0.05, "C28": -0.08, "C30": -0.06, "C32": 0.04, "C35": 0.03}, "work_function_eV": {"the_layer_alone": 5.82, "with_it": 4.68}, "wavenumbers_cm-1": "393i 59 66 70 75 80 101 120 134 144 166 178 181 193 211 226 264 291 315 346 353 366 378 385 437 450 482 535 574 582 595 608 629 668 679 753 775 782 790 802 810 816 832 838 864 867 878 885 893 933 949 959 971 975 984 1014 1016 1020 1037 1046 1079 1090 1123 1159 1161 1168 1188 1193 1206 1232 1246 1260 1275 1283 1284 1311 1319 1325 1351 1352 1354 1374 1381 1398 1412 1421 1423 1438 1447 1454 1466 2691 2848 2903 2903 2945 2947 2954 2961 2966 2971 2991 3001 3012 3022 3023 3032 3038 3054 3099 3112", "to_the_nearest_spectators_Å": ["H33–O(l) 2.18", "H21–O(l) 2.29", "H7–O(l) 2.31"], "structure_Å": "Rh1 0.00 0.00 1.97; C2 3.16 3.93 3.23; H3 3.14 5.00 3.44; H4 3.24 3.38 4.18; H5 4.06 3.72 2.63; C6 1.89 3.51 2.46; H7 1.85 4.11 1.54; H8 0.99 3.76 3.05; C9 1.91 2.05 2.15; C10 2.70 1.40 1.13; H11 3.54 1.92 0.66; C12 2.77 -0.05 1.43; H13 3.70 -0.61 1.24; C14 2.04 -0.22 2.69; H15 2.15 -1.10 3.32; C16 1.54 1.05 3.11; H17 1.19 1.31 4.11; C18 -1.97 -0.16 1.23; H19 -2.70 0.24 -0.10; C20 -1.88 1.05 1.98; H21 -1.73 1.99 1.44; C22 -2.43 1.23 3.38; H23 -2.02 2.18 3.76; H24 -3.52 1.37 3.33; C25 -2.05 0.08 4.33; H26 -1.97 0.47 5.36; H27 -2.84 -0.69 4.35; C28 -0.73 -0.59 3.96; H29 0.09 -0.43 4.66; C30 -0.65 -1.73 3.14; H31 0.22 -2.38 3.23; C32 -1.86 -2.36 2.51; H33 -1.53 -3.15 1.82; H34 -2.46 -2.87 3.29; C35 -2.74 -1.35 1.76; H36 -3.19 -1.89 0.90; H37 -3.59 -1.00 2.37; Rh(s) -1.10 -0.25 -0.72; Rh(s) 0.98 1.53 -0.16; Rh(s) 1.57 -1.02 -0.14; Rh(s) -3.46 0.59 -1.71; O(l) -1.44 -4.31 -0.02; O(l) -2.95 3.25 -0.04; O(l) 3.51 4.55 -0.01"}}, "notes": ["Rh(EtCp)(cod)* is bound differently on the clean face (Rh to 5 Rh; C to 1 Rh (×5)), so the two faces' values are of unlike states.", "In RPBE the reactant lies above the free molecule at this structure, so barriers and rates from that state mean little there."], "doubts": ["Some of these results are doubtful; see the notes after them."], "notes_on_the_results": {"doubts": ["Rh(EtCp)(cod)* on the clean face has a ring that lies on the slab, and holds its Rh by only one carbon, so it's well on the way to splitting.", "In rev-vdW-DF2 1 of 5 starts of Rh(EtCp)(cod)* on the clean face didn't stay as they were. The lowest of those became Rh(cod)* + (EtCp)*, 1.08 eV below the given state, which may be short-lived."]}, "run_times": ["a search for a fragment's layers with the learned potential PET-MAD (160 atoms): 5,590 s on 16 vCPUs (Intel Xeon).", "anneals by molecular dynamics, and relaxations with a learned potential, and not DFT (134 atoms): 45 s on one shared H100.", "relaxations with a learned potential, and not DFT (134 atoms): 1 s on one shared H100.", "rev-vdW-DF2 relaxation of a slab in our DFT code, 5 runs (134 atoms): 206 to 1,100 s each on 16 vCPUs (AMD EPYC, Intel Xeon).", "rev-vdW-DF2 single point on a slab in our DFT code, with a search for lower electronic states, 4 runs (134 to 171 atoms): 84 to 947 s each on 16 vCPUs (AMD EPYC, Intel Xeon).", "a search for a fragment's poses with the learned potential PET-MAD (157 atoms): 3,440 s on 16 vCPUs (AMD EPYC).", "a search for a step's saddles with the learned potential PET-MAD, 2 runs (157 to 171 atoms): 1,781 to 2,431 s each on 16 vCPUs (AMD EPYC, Intel Xeon).", "a search for a fragment's poses among spectators with the learned potential PET-MAD (171 atoms): 2,919 s on 16 vCPUs (AMD EPYC).", "rev-vdW-DF2 search for a saddle and its ends in our DFT code, with the learned potential PET-MAD choosing the steps (171 atoms): 6,362 s on 16 vCPUs (Intel Xeon).", "r²SCAN+rVV10 single point on a slab in our DFT code, with a search for lower electronic states, 2 runs (134 to 171 atoms): 400 to 945 s each on 16 vCPUs (AMD EPYC, Intel Xeon).", "optB88-vdW single point on a slab in our DFT code, with a search for lower electronic states, 2 runs (134 to 171 atoms): 98 to 107 s each on 16 vCPUs (AMD EPYC).", "RPBE single point on a slab in our DFT code, with a search for lower electronic states, 2 runs (134 to 171 atoms): 69 to 144 s each on 16 vCPUs (AMD EPYC, Intel Xeon).", "rev-vdW-DF2 force constants of an adsorbate by finite differences in our DFT code, 7 runs (171 atoms): 1,855 to 5,201 s each on 16 vCPUs (AMD EPYC, Intel Xeon)."]}